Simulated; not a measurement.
{"material": "amorphous Ta₀.₉Hf₀.₁O₂.₄₅ on monolayer MoS₂", "family": "amorphous insulators on monolayer channels", "design": {"channel": "MoS2", "host": "Ta", "guest": "Hf", "share": 0.1, "nitrogen": 0}, "what": "one periodic stack of amorphous Ta₀.₉Hf₀.₁O₂.₄₅ and monolayer MoS₂, with two interfaces", "formula": "Hf3Mo12Ta28H8O80S24", "method": "A stack is periodic, with one perfect trigonal prismatic sheet of 12 formula units between the two faces of a film of the insulator. The film was melted and quenched alone by the learned potential PET-MAD, with every mass set to 25 u, and four hydrogens on each face, which extra anions balance (two H₂O in an oxide). Restraints kept it within 21 Å, the anions apart, and each hydrogen on an anion near its face. That potential, with D3's dispersion, laid the sheet on the film and set the stack's height. Then r²SCAN+rVV10 relaxed its atoms for up to about eight steps at Γ, and r²SCAN at one other k-point lined up the sheet and the film's middle by the potentials at their atoms. The insulator's edges are medians over 6 cells of the glass alone, which PET-MAD quenched and r²SCAN relaxed. They are from PBE0 with 1/ε∞ of exact exchange, in one snapshot of PET-MAD's zero-point and 300 K vibrations. The sheet is cut from the 2H crystal, as r²SCAN+rVV10 relaxes that. Its edges are the free sheet's in HSE06, each moved as spin–orbit coupling moves r²SCAN's. The code is our DFT code, but for the crystal, the spin–orbit shifts and the glass's ε∞, which are VASP's.", "check_against_measurements": {"summary": "This method failed its check, against 20 barriers for holes by photoemission on MoS₂ and WS₂ of one or more layers. A change of insulator was 1.31 eV off (root mean square), where 0.5 was allowed and predicting no change gives 1.28. The values were 1.0 eV off, and the worst, one each of TiO₂ and ZnO, 2.5 eV. Three changes of channel on silica were 0.95 eV off, against 0.57. Six conduction edges by internal photoemission were from 0.4 eV too low to 1.4 eV too high. These figures are from before hydrogen was tethered to the anions in the melt. The channel's gap, which the barrier for electrons subtracts, is unchecked, as are the density, the permittivity and the bonds.", "properties": {}}, "caveats": ["The barriers rest on the dipoles of the film's faces, which the potential and the assumed amount of hydrogen set, and the standard errors leave that out. The potential feels no long-range field, and nothing keeps a film unpolarised. So a stack's barriers are for the film's middle, between faces whose own can differ by 2 eV. An insulator that is grown on a sheet may meet it quite differently, and its screening of the sheet's gap isn't included.", "A stack has a gap if r²SCAN gives it over 0.3 eV at its one k-point. The others are averaged in, and the mean is unsound if they are the majority.", "By our own rule, a cell is partly crystallised if its cations' strongest Bragg peak is over half a perfect crystal's. Glassy ones have 0.15 to 0.4 of it, and some lie between.", "The hybrid's gaps of these glasses can miss those of real films by about 2 eV either way. Silica's is 9.9 eV against a measured 8.9 (Afanas'ev and Stesmans, 2000).", "The quick quench leaves defects in some films, such as molecules of water, or silicon with under four anions."], "this_stack": {"electron_barrier_ev": 1.453, "hole_barrier_ev": 2.095, "r2scan_gap_at_one_k_point_ev": 2.118}, "mean_of_all_stacks": {"electron_barrier_ev": 1.193, "hole_barrier_ev": 2.344, "percent_with_a_gap": 100.0}, "partly_crystallised": false, "strongest_bragg_peak_of_the_cations": 0.349, "closest_pair_across_without_hydrogen": {"atoms": "S–O", "angstrom": 2.93}, "hydrogens_on_no_anion": 0, "oxygens_with_two_or_more_hydrogens": 0, "quench_ps": 13.8, "structure_from_learned_potential": {"lattice_angstrom": [[11.0, 0.0, 0.0], [-5.5, 9.526, 0.0], [0.0, 0.0, 27.31]], "sites_fractional": [["Mo", 0.1414, 0.6815, 0.0484], ["S", 0.8087, 0.3491, 0.9907], ["S", 0.8084, 0.3497, 0.1049], ["Mo", 0.3091, 0.0158, 0.0485], ["S", 0.9757, 0.6814, 0.9909], ["S", 0.9738, 0.6818, 0.1047], ["Mo", 0.1424, 0.1821, 0.048], ["S", 0.8075, 0.8467, 0.9911], ["S", 0.8095, 0.8492, 0.1048], ["Mo", 0.308, 0.5149, 0.0482], ["S", 0.9759, 0.1832, 0.9916], ["S", 0.9735, 0.1826, 0.1037], ["Mo", 0.4753, 0.8488, 0.0483], ["S", 0.1413, 0.5148, 0.9916], ["S", 0.1412, 0.5149, 0.1053], ["Mo", 0.4757, 0.3492, 0.0481], ["S", 0.1427, 0.015, 0.9911], ["S", 0.1412, 0.0149, 0.1047], ["Mo", 0.6417, 0.6812, 0.0483], ["S", 0.309, 0.3492, 0.9913], ["S", 0.3088, 0.3487, 0.105], ["Mo", 0.8077, 0.0146, 0.0475], ["S", 0.4754, 0.682, 0.9915], ["S", 0.4751, 0.6819, 0.1053], ["Mo", 0.643, 0.1833, 0.0478], ["S", 0.3088, 0.8496, 0.9919], ["S", 0.3087, 0.8492, 0.1055], ["Mo", 0.8082, 0.5146, 0.0477], ["S", 0.4755, 0.1826, 0.9914], ["S", 0.4765, 0.1833, 0.1049], ["Mo", 0.9751, 0.8478, 0.0477], ["S", 0.6416, 0.5154, 0.9911], ["S", 0.6424, 0.515, 0.105], ["Mo", 0.9742, 0.3498, 0.048], ["S", 0.6412, 0.015, 0.991], ["S", 0.6427, 0.0169, 0.1046], ["O", 0.602, 0.3148, 0.7035], ["O", 0.5411, 0.5159, 0.554], ["O", 0.2472, 0.9567, 0.7579], ["Ta", 0.9723, 0.2957, 0.7484], ["O", 0.3234, 0.7422, 0.7634], ["O", 0.0919, 0.5192, 0.3856], ["Hf", 0.1426, 0.0303, 0.5222], ["Ta", 0.6173, 0.1474, 0.7014], ["O", 0.1011, 0.841, 0.5545], ["O", 0.684, 0.5848, 0.4018], ["Ta", 0.3455, 0.5733, 0.744], ["O", 0.1636, 0.4339, 0.7652], ["O", 0.5196, 0.7243, 0.2972], ["O", 0.1977, 0.6231, 0.594], ["O", 0.6223, 0.5476, 0.6472], ["Ta", 0.4893, 0.3756, 0.6737], ["O", 0.573, 0.5511, 0.8436], ["O", 0.2973, 0.1969, 0.6894], ["O", 0.1946, 0.6432, 0.3041], ["O", 0.0592, 0.6787, 0.7309], ["Ta", 0.6801, 0.7175, 0.8044], ["O", 0.2239, 0.8323, 0.3839], ["O", 0.0133, 0.9501, 0.6802], ["O", 0.9724, 0.0374, 0.5037], ["O", 0.887, 0.4092, 0.7798], ["O", 0.1174, 0.0519, 0.5994], ["O", 0.0116, 0.3135, 0.4633], ["O", 0.8661, 0.5496, 0.3347], ["Ta", 0.2622, 0.8449, 0.7174], ["O", 0.6535, 0.8315, 0.851], ["O", 0.0709, 0.7801, 0.3011], ["O", 0.8851, 0.0577, 0.4114], ["O", 0.3115, 0.222, 0.5255], ["Ta", 0.1802, 0.7796, 0.2469], ["Ta", 0.1231, 0.4681, 0.6378], ["Ta", 0.7663, 0.2814, 0.5755], ["O", 0.5904, 0.1944, 0.5305], ["Ta", 0.7112, 0.5699, 0.3337], ["O", 0.0673, 0.096, 0.3115], ["O", 0.187, 0.9484, 0.2221], ["O", 0.558, 0.6983, 0.7556], ["O", 0.2713, 0.2133, 0.3906], ["O", 0.3576, 0.6003, 0.8241], ["O", 0.9351, 0.1873, 0.808], ["O", 0.1565, 0.319, 0.6279], ["O", 0.6382, 0.8597, 0.2143], ["O", 0.7024, 0.4187, 0.5783], ["O", 0.3321, 0.0866, 0.3292], ["Hf", 0.0556, 0.6303, 0.5526], ["Ta", 0.1057, 0.0553, 0.2452], ["O", 0.8287, 0.1744, 0.5403], ["O", 0.9414, 0.028, 0.8931], ["O", 0.5605, 0.1414, 0.7743], ["O", 0.9672, 0.6356, 0.4238], ["O", 0.1731, 0.8413, 0.6552], ["Ta", 0.7356, 0.6202, 0.5844], ["O", 0.0544, 0.9385, 0.3868], ["O", 0.6906, 0.6319, 0.2695], ["O", 0.1546, 0.615, 0.4902], ["Ta", 0.1266, 0.1442, 0.6643], ["O", 0.2847, 0.2228, 0.259], ["O", 0.295, 0.5086, 0.2222], ["Ta", 0.0718, 0.6718, 0.3576], ["O", 0.6926, 0.0852, 0.4595], ["O", 0.853, 0.903, 0.7945], ["O", 0.4064, 0.4524, 0.7178], ["O", 0.3094, 0.4379, 0.319], ["Ta", 0.9221, 0.9791, 0.3569], ["O", 0.4668, 0.1181, 0.4179], ["Ta", 0.3337, 0.5934, 0.2854], ["Hf", 0.7711, 0.5481, 0.4581], ["O", 0.5406, 0.3896, 0.3284], ["O", 0.5855, 0.373, 0.4776], ["O", 0.2886, 0.6839, 0.9049], ["O", 0.0335, 0.189, 0.7129], ["Ta", 0.5469, 0.1053, 0.8387], ["Ta", 0.6189, 0.208, 0.4572], ["O", 0.9922, 0.4075, 0.6887], ["O", 0.0682, 0.6483, 0.2072], ["O", 0.6985, 0.0902, 0.8574], ["O", 0.7747, 0.154, 0.726], ["Ta", 0.9529, 0.5984, 0.7844], ["O", 0.7952, 0.6629, 0.5174], ["O", 0.2765, 0.5909, 0.6826], ["O", 0.8934, 0.4816, 0.508], ["O", 0.3925, 0.9291, 0.8503], ["Ta", 0.0154, 0.4883, 0.4498], ["O", 0.6866, 0.1853, 0.6335], ["Ta", 0.4971, 0.3317, 0.5445], ["O", 0.5448, 0.2568, 0.8717], ["Ta", 0.8282, 0.0151, 0.8407], ["O", 0.4596, 0.9717, 0.6939], ["O", 0.9228, 0.644, 0.6078], ["O", 0.7837, 0.9836, 0.3113], ["O", 0.8045, 0.7842, 0.34], ["O", 0.0888, 0.664, 0.8351], ["O", 0.3604, 0.7817, 0.2357], ["Ta", 0.2571, 0.0247, 0.3966], ["Ta", 0.8823, 0.1282, 0.4767], ["Ta", 0.2851, 0.7268, 0.8441], ["O", 0.9082, 0.9092, 0.2415], ["O", 0.7817, 0.3614, 0.429], ["O", 0.8072, 0.6393, 0.7903], ["Ta", 0.7218, 0.8227, 0.271], ["O", 0.0799, 0.1624, 0.1966], ["Ta", 0.3442, 0.2672, 0.3258], ["O", 0.9559, 0.4174, 0.593], ["O", 0.4455, 0.2815, 0.613], ["O", 0.8306, 0.8088, 0.6052], ["Ta", 0.0245, 0.8518, 0.6233], ["O", 0.2235, 0.9941, 0.4654], ["H", 0.6971, 0.9177, 0.1881], ["H", 0.2932, 0.5639, 0.1952], ["H", 0.4578, 0.8375, 0.2252], ["H", 0.1524, 0.2603, 0.1956], ["H", 0.5356, 0.2634, 0.9068], ["H", 0.5845, 0.4706, 0.8484], ["H", 0.9694, 0.0888, 0.9218], ["H", 0.39, 0.557, 0.8477]]}, "structure_after_r2scan": {"lattice_angstrom": [[11.0, 0.0, 0.0], [-5.5, 9.526, 0.0], [0.0, 0.0, 27.31]], "sites_fractional": [["Mo", 0.1084, 0.6762, 0.0484], ["S", 0.7756, 0.3436, 0.991], ["S", 0.7755, 0.3434, 0.1056], ["Mo", 0.2756, 0.0095, 0.0485], ["S", 0.942, 0.6759, 0.9909], ["S", 0.9418, 0.6768, 0.1055], ["Mo", 0.1088, 0.1761, 0.0482], ["S", 0.7742, 0.8414, 0.991], ["S", 0.7763, 0.8434, 0.1053], ["Mo", 0.275, 0.5098, 0.048], ["S", 0.9421, 0.1771, 0.9912], ["S", 0.9409, 0.1757, 0.1048], ["Mo", 0.4415, 0.8426, 0.0482], ["S", 0.1078, 0.5094, 0.9912], ["S", 0.1087, 0.5097, 0.1057], ["Mo", 0.4423, 0.3436, 0.0482], ["S", 0.1097, 0.0093, 0.9912], ["S", 0.1083, 0.009, 0.1052], ["Mo", 0.6086, 0.6761, 0.0487], ["S", 0.2754, 0.3433, 0.9909], ["S", 0.2753, 0.3431, 0.1051], ["Mo", 0.7747, 0.0089, 0.0477], ["S", 0.4431, 0.6763, 0.9914], ["S", 0.4413, 0.6762, 0.1056], ["Mo", 0.6093, 0.1767, 0.0482], ["S", 0.2751, 0.8432, 0.9914], ["S", 0.275, 0.8427, 0.1057], ["Mo", 0.7754, 0.5099, 0.0483], ["S", 0.4426, 0.1769, 0.9912], ["S", 0.4424, 0.1768, 0.1055], ["Mo", 0.942, 0.8427, 0.0479], ["S", 0.6089, 0.5102, 0.9911], ["S", 0.6087, 0.5094, 0.1058], ["Mo", 0.9419, 0.3436, 0.0484], ["S", 0.6077, 0.0092, 0.9907], ["S", 0.6087, 0.0097, 0.1052], ["O", 0.6147, 0.3152, 0.7047], ["O", 0.5507, 0.5149, 0.5557], ["O", 0.2565, 0.9554, 0.7553], ["Ta", 0.9824, 0.2949, 0.7488], ["O", 0.3315, 0.7418, 0.764], ["O", 0.1036, 0.5256, 0.3855], ["Hf", 0.1525, 0.0315, 0.5223], ["Ta", 0.6274, 0.146, 0.7024], ["O", 0.1122, 0.8425, 0.5542], ["O", 0.6961, 0.5911, 0.4021], ["Ta", 0.3561, 0.5752, 0.7448], ["O", 0.174, 0.4346, 0.7654], ["O", 0.5255, 0.7252, 0.296], ["O", 0.2107, 0.6248, 0.5942], ["O", 0.6338, 0.547, 0.6479], ["Ta", 0.5012, 0.3754, 0.6749], ["O", 0.5788, 0.5457, 0.8406], ["O", 0.3097, 0.198, 0.691], ["O", 0.2012, 0.6472, 0.3032], ["O", 0.0703, 0.6763, 0.7285], ["Ta", 0.6911, 0.7173, 0.8043], ["O", 0.2359, 0.837, 0.3833], ["O", 0.0293, 0.9512, 0.6805], ["O", 0.9842, 0.0422, 0.5042], ["O", 0.8987, 0.409, 0.7785], ["O", 0.1295, 0.054, 0.5995], ["O", 0.0191, 0.3151, 0.4627], ["O", 0.8757, 0.5534, 0.3346], ["Ta", 0.2735, 0.8423, 0.716], ["O", 0.672, 0.8286, 0.8535], ["O", 0.0797, 0.7856, 0.3008], ["O", 0.8981, 0.0601, 0.4112], ["O", 0.325, 0.2203, 0.5263], ["Ta", 0.1851, 0.784, 0.2454], ["Ta", 0.1367, 0.4694, 0.638], ["Ta", 0.7787, 0.2831, 0.5763], ["O", 0.6021, 0.1975, 0.5311], ["Ta", 0.7216, 0.5745, 0.3337], ["O", 0.0773, 0.103, 0.3105], ["O", 0.1937, 0.9546, 0.2211], ["O", 0.5682, 0.7035, 0.7563], ["O", 0.2769, 0.2153, 0.3904], ["O", 0.3673, 0.6005, 0.8251], ["O", 0.9516, 0.1892, 0.8086], ["O", 0.1731, 0.3222, 0.6284], ["O", 0.6468, 0.8652, 0.214], ["O", 0.7155, 0.4214, 0.5787], ["O", 0.3441, 0.0922, 0.3296], ["Hf", 0.0692, 0.6315, 0.5525], ["Ta", 0.1146, 0.0646, 0.2433], ["O", 0.8391, 0.1768, 0.5405], ["O", 0.9602, 0.0288, 0.8929], ["O", 0.5676, 0.1371, 0.7746], ["O", 0.9779, 0.6399, 0.4239], ["O", 0.188, 0.8421, 0.6535], ["Ta", 0.7471, 0.6209, 0.5851], ["O", 0.0642, 0.939, 0.3842], ["O", 0.7002, 0.6361, 0.2694], ["O", 0.1648, 0.6151, 0.4903], ["Ta", 0.1402, 0.1458, 0.6648], ["O", 0.2954, 0.2269, 0.2589], ["O", 0.2992, 0.5057, 0.2217], ["Ta", 0.083, 0.6783, 0.3569], ["O", 0.703, 0.0889, 0.4593], ["O", 0.862, 0.9047, 0.793], ["O", 0.4183, 0.4561, 0.7179], ["O", 0.3153, 0.4405, 0.3183], ["Ta", 0.9326, 0.9835, 0.3556], ["O", 0.4751, 0.1223, 0.4192], ["Ta", 0.3396, 0.5959, 0.2842], ["Hf", 0.7819, 0.5524, 0.4581], ["O", 0.5487, 0.394, 0.329], ["O", 0.5978, 0.3773, 0.4785], ["O", 0.2806, 0.6734, 0.9059], ["O", 0.0431, 0.1881, 0.7126], ["Ta", 0.5566, 0.1005, 0.8391], ["Ta", 0.6294, 0.212, 0.4576], ["O", 0.0043, 0.4057, 0.6884], ["O", 0.0681, 0.6543, 0.2065], ["O", 0.7105, 0.0859, 0.8554], ["O", 0.7849, 0.1521, 0.7269], ["Ta", 0.9633, 0.5989, 0.7821], ["O", 0.8029, 0.6655, 0.518], ["O", 0.2873, 0.5951, 0.6836], ["O", 0.9048, 0.4869, 0.5083], ["O", 0.404, 0.9239, 0.8514], ["Ta", 0.025, 0.4918, 0.449], ["O", 0.6996, 0.1878, 0.6345], ["Ta", 0.51, 0.332, 0.5457], ["O", 0.5509, 0.2479, 0.8734], ["Ta", 0.8436, 0.0158, 0.8412], ["O", 0.4721, 0.9692, 0.6934], ["O", 0.9353, 0.6461, 0.6078], ["O", 0.79, 0.9854, 0.3118], ["O", 0.815, 0.7879, 0.339], ["O", 0.0968, 0.6656, 0.833], ["O", 0.363, 0.779, 0.2332], ["Ta", 0.2656, 0.0289, 0.396], ["Ta", 0.8918, 0.1302, 0.4762], ["Ta", 0.2903, 0.7227, 0.8453], ["O", 0.9167, 0.9171, 0.2412], ["O", 0.7933, 0.3662, 0.4294], ["O", 0.8194, 0.6423, 0.7887], ["Ta", 0.7302, 0.8264, 0.2705], ["O", 0.0921, 0.1779, 0.1964], ["Ta", 0.3526, 0.2722, 0.3257], ["O", 0.9692, 0.4198, 0.5931], ["O", 0.4588, 0.2809, 0.6144], ["O", 0.8426, 0.8093, 0.6066], ["Ta", 0.0375, 0.8535, 0.6231], ["O", 0.2274, 0.9932, 0.4647], ["H", 0.7062, 0.933, 0.19], ["H", 0.3049, 0.5643, 0.1944], ["H", 0.461, 0.8382, 0.2237], ["H", 0.1594, 0.2778, 0.199], ["H", 0.5235, 0.2447, 0.9074], ["H", 0.5905, 0.4675, 0.8498], ["H", 0.9901, 0.0959, 0.9196], ["H", 0.4022, 0.5555, 0.8471]]}, "definitions": "The barrier for holes is the channel's valence edge less the insulator's, and that for electrons is the insulator's conduction edge less the channel's. By our own rule, the glass's valence edge passes over one filled level for every 20 anions, which in oxides usually puts it 0.2 to 0.7 eV under the highest, and with nitrogen can put it further. Its conduction edge passes over up to as many empty levels that are spread over fewer than ten atoms.", "run_times": ["r²SCAN and HSE06 on the channel in our DFT code, 2 runs (3 to 12 atoms): 8 to 30 s each on 16 vCPUs (AMD EPYC, Intel Xeon).", "melt, quench and vibrations of the glass with PET-MAD, 6 runs (100 atoms): 1,590 to 1,985 s each on 4 vCPUs (AMD EPYC).", "r²SCAN relaxation of the glass in our DFT code, 6 runs (100 atoms): 165 to 435 s each on 16 vCPUs (AMD EPYC, Intel Xeon).", "levels of the glass in our DFT code, once with HSE06 and twice with dielectric-dependent PBE0, 6 runs (100 atoms): 236 to 501 s each on 16 vCPUs (AMD EPYC).", "melt and quench of the film with PET-MAD, 16 runs (119 atoms): 1,357 to 2,271 s each on 4 vCPUs (AMD EPYC, Intel Xeon).", "relaxation of the sheet on the film with PET-MAD and D3, 16 runs (155 atoms): 177 to 1,495 s each on 4 vCPUs (AMD EPYC, Intel Xeon).", "r²SCAN+rVV10 relaxation of the stack in our DFT code, 16 runs (155 atoms): 76 to 214 s each on 16 vCPUs (AMD EPYC, Intel Xeon)."]}